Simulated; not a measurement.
{"material": "amorphous Ta₆₄Ti₂₆Zr₁₀ oxide", "family": "amorphous high-κ oxides", "design": {"base": "Ta", "second": "Zr", "second_percent": 10, "third": "Ti", "third_percent": 26, "fourth": null, "fourth_percent": 0, "nitrogen": 0}, "nominal_atomic_percent": {"O": 69.88, "Ta": 19.28, "Ti": 7.83, "Zr": 3.01}, "method": "One cell of this glass, which learned potentials quenched from the melt and DFT then relaxed. One cell's values scatter about the glass's. Springs kept the hot anions from pairing. So fast a quench leaves more disorder than a real glass has, and the composition may really crystallise or unmix. VASP then calculated the cells in r²SCAN+rVV10 at one k-point, without spin. A cell counts as relaxed if no force is over 0.15 eV/Å. A learned potential proposes how the ions follow a strain or a field, and directions in which it slides are pinned. That can leave one cell's modulus a fifth too high. The moduli are Voigt's averages, an upper bound. Neighbours are counted within 1.32 times the cation's usual distance to its three nearest anions, and their means are over the cations. The mean bond length averages each kind of bond's median. The formation energy is from the elements' crystals and molecules, whose runs had their own cutoff and k-meshes, with no correction. The electrons' responses are plain r²SCAN's. The spectrum is of independent electrons on a finer mesh, with the empty bands raised by HSE06's shift. Tauc's line is fitted where α is 30,000 to 200,000 per cm, and no gap is given where it ends well below the cells' lowest transitions. The index is at 633 nm, from ε∞ in a finite field, with that spectrum's dispersion.", "check_against_measurements": {"summary": "Against measurements on dense films and bulk glasses of oxides and oxynitrides, this method's mean error, and its root-mean-square error in a change, were: density 1% low and 5% (45 cases); Young's modulus 18% low and 21% (29 cases); index 1% high and 3% (34 cases); dielectric constant κ 3% low and 37% (76 cases); Tauc gap 13% low and 23% (31 cases, and 1 with no value). Over amorphous materials of all sorts, they were 1% high and 2% for 50 bond lengths, and 1% high and 13% for 53 coordination numbers. No formation energy or thermal conductivity was compared.", "properties": {"density": {"bar": "met", "least_change_taken_as_resolved": "12%"}, "Young's modulus": {"bar": "missed, with an error in a change of 21% (23% among films), against a bar of 11% and 64% for predicting no change", "least_change_taken_as_resolved": "26%"}, "refractive index": {"bar": "missed, with an error in a change of 4.1% among films, against a bar of 3.5% and 19% for predicting no change", "least_change_taken_as_resolved": "7%"}, "dielectric constant κ": {"bar": "missed, with an error in a change of 37% (45% among films), against a bar of 15% and 90% for predicting no change", "least_change_taken_as_resolved": "57%"}, "Tauc gap": {"bar": "missed, with an error in a change of 23%, against a bar of 9% and 39% for predicting no change", "least_change_taken_as_resolved": "26%"}, "mean bond length": {"bar": "missed, with an error in a change of 2.7% among films, against a bar of 2% and 22% for predicting no change", "least_change_taken_as_resolved": "4%"}, "mean coordination number": {"bar": "missed, with an error in a change of 13% (15% among films), against a bar of 10% and 69% for predicting no change", "least_change_taken_as_resolved": "17%"}}}, "atoms_in_the_cell": {"O": 72, "Ta": 20, "Ti": 8, "Zr": 3}, "density_g_per_cm3": 6.854, "youngs_modulus_gpa": 123.308, "mean_coordination": 5.806, "mean_bond_length_angstrom": 1.968, "formation_energy_ev_per_atom": -3.16, "static_dielectric_constant": 23.332, "refractive_index": 2.232, "tauc_gap_ev": 4.381, "bulk_modulus_gpa": 94.912, "shear_modulus_gpa": 48.037, "electronic_dielectric_constant": 4.754, "hse06_gap_between_levels_at_gamma_ev": 4.341, "failures": [], "structure_from_the_learned_potential": {"cubic_cell_side_angstrom": 11.045, "positions_angstrom": {"O": [[1.684, 4.042, 1.238], [10.048, 1.175, 1.23], [3.965, 2.667, 4.544], [0.092, 7.654, 7.414], [5.415, 8.797, 7.251], [6.638, 3.737, 7.733], [1.986, 7.031, 10.969], [2.592, 6.499, 8.034], [7.162, 9.283, 5.183], [0.031, 6.259, 1.061], [7.237, 5.337, 2.435], [4.124, 6.545, 1.296], [6.096, 0.43, 0.575], [10.927, 5.662, 9.303], [10.482, 8.364, 2.147], [8.901, 10.545, 3.442], [6.505, 6.466, 6.149], [4.295, 7.957, 9.706], [5.7, 1.097, 5.823], [5.901, 10.604, 3.276], [7.307, 4.247, 4.845], [9.133, 3.586, 6.654], [2.531, 4.849, 3.622], [5.974, 2.979, 10.337], [0.376, 9.738, 0.364], [10.727, 0.433, 5.219], [9.387, 4.221, 1.936], [2.151, 1.234, 6.13], [1.723, 0.899, 9.026], [8.979, 1.984, 9.729], [8.27, 4.358, 10.581], [4.889, 7.09, 3.882], [5.928, 5.887, 10.885], [10.499, 1.532, 7.616], [9.015, 10.494, 9.809], [2.248, 9.256, 8.613], [0.738, 10.542, 3.035], [2.727, 4.846, 10.019], [9.355, 7.937, 9.503], [3.647, 7.714, 5.877], [4.179, 1.017, 2.054], [7.576, 7.807, 3.087], [2.714, 9.375, 1.176], [1.63, 9.485, 5.791], [4.105, 10.457, 10.485], [1.785, 2.135, 3.388], [5.89, 8.913, 1.434], [4.472, 0.099, 8.06], [1.363, 6.785, 5.431], [1.542, 3.751, 8.081], [7.983, 7.295, 0.623], [6.176, 2.409, 3.125], [1.993, 1.181, 0.504], [8.443, 9.843, 1.192], [9.965, 6.172, 3.921], [9.077, 9.935, 7.349], [10.95, 3.527, 10.678], [3.212, 4.873, 5.995], [0.606, 3.117, 5.63], [4.255, 3.296, 1.207], [6.962, 0.933, 8.35], [3.442, 10.98, 4.28], [10.034, 8.726, 5.089], [4.837, 5.317, 8.829], [2.089, 7.539, 3.017], [4.018, 2.846, 7.771], [7.616, 2.572, 1.32], [7.94, 5.759, 8.457], [8.472, 0.977, 6.144], [6.581, 9.247, 9.642], [9.19, 2.59, 3.918], [9.297, 6.179, 6.5]], "Ta": [[1.267, 8.11, 1.391], [9.332, 2.866, 0.286], [1.933, 8.052, 7.213], [7.775, 3.596, 3.061], [8.77, 0.624, 8.37], [9.937, 2.243, 5.574], [5.683, 7.963, 5.605], [3.269, 4.619, 7.868], [10.255, 10.49, 1.904], [2.975, 6.54, 4.348], [3.97, 6.333, 10.473], [0.957, 5.115, 10.847], [4.994, 1.109, 4.1], [1.606, 10.962, 4.741], [1.287, 1.957, 7.636], [6.687, 4.565, 9.612], [2.602, 2.462, 1.661], [8.894, 10.165, 5.517], [7.715, 4.845, 6.61], [8.151, 8.905, 10.538]], "Ti": [[2.347, 3.392, 4.725], [4.934, 9.508, 8.89], [7.345, 9.55, 2.796], [9.766, 6.608, 8.382], [10.527, 7.019, 5.377], [4.769, 10.429, 1.195], [5.759, 2.175, 1.015], [5.364, 1.527, 7.584]], "Zr": [[9.273, 6.396, 2.075], [6.057, 6.87, 1.79], [2.072, 10.492, 10.416]]}}, "structure_relaxed_by_dft": {"cubic_cell_side_angstrom": 10.956, "positions_angstrom": {"O": [[1.79, 3.909, 1.244], [10.04, 1.129, 1.241], [3.744, 2.738, 3.753], [0.143, 7.645, 7.526], [5.191, 8.725, 7.058], [6.489, 3.696, 7.654], [1.992, 6.951, 10.792], [2.704, 6.534, 7.904], [7.261, 9.13, 5.65], [0.2, 6.102, 1.121], [7.284, 5.333, 2.39], [4.053, 6.427, 1.302], [6.089, 0.312, 0.491], [10.784, 5.632, 9.344], [10.35, 8.207, 2.02], [8.9, 10.257, 3.497], [6.382, 6.358, 6.143], [4.31, 7.959, 9.727], [5.466, 1.675, 5.805], [6.182, 10.75, 3.589], [7.263, 4.216, 4.77], [8.986, 3.47, 6.657], [1.976, 4.773, 3.632], [6.02, 2.853, 10.113], [0.368, 9.63, 0.345], [10.702, 0.445, 5.16], [9.434, 4.087, 1.91], [2.201, 1.457, 5.983], [1.699, 1.022, 8.991], [8.962, 1.995, 9.623], [8.29, 4.364, 10.571], [4.773, 6.582, 3.851], [5.932, 5.821, 10.851], [10.525, 1.582, 7.525], [8.873, 10.414, 9.773], [2.452, 9.266, 8.456], [0.794, 10.278, 2.994], [2.774, 4.769, 9.888], [9.085, 7.769, 9.621], [3.584, 7.658, 5.639], [4.23, 0.833, 2.042], [6.781, 7.945, 3.611], [2.752, 9.269, 1.062], [1.658, 9.521, 5.758], [4.012, 10.533, 10.241], [1.54, 1.902, 3.427], [5.712, 8.895, 1.532], [4.497, 0.218, 7.872], [1.315, 6.712, 5.461], [1.449, 3.965, 7.919], [7.809, 7.457, 1.004], [6.144, 2.446, 3.005], [2.029, 1.097, 0.631], [8.304, 9.918, 1.225], [9.714, 6.101, 3.814], [9.422, 9.926, 7.393], [0.053, 3.375, 10.507], [3.245, 4.725, 5.814], [0.51, 3.229, 5.584], [4.288, 3.122, 1.047], [6.963, 0.932, 8.219], [3.52, 10.92, 4.311], [10.073, 8.553, 5.079], [4.853, 5.298, 8.746], [2.067, 7.443, 2.967], [3.735, 2.797, 7.855], [7.641, 2.477, 1.262], [7.868, 5.672, 8.395], [8.419, 0.895, 6.126], [6.441, 9.195, 9.458], [9.071, 2.468, 3.878], [9.245, 6.082, 6.495]], "Ta": [[1.278, 7.989, 1.328], [9.381, 2.79, 0.308], [1.925, 8.073, 7.082], [7.747, 3.55, 3.0], [8.781, 0.656, 8.277], [9.844, 2.187, 5.544], [5.661, 7.817, 5.401], [3.26, 4.673, 7.754], [10.165, 10.324, 1.901], [2.879, 6.347, 4.294], [3.991, 6.303, 10.359], [1.056, 4.967, 10.752], [4.953, 1.246, 4.076], [1.622, 0.018, 4.604], [1.405, 2.117, 7.573], [6.702, 4.55, 9.583], [2.706, 2.363, 1.789], [8.913, 9.983, 5.591], [7.623, 4.773, 6.556], [7.926, 8.95, 10.492]], "Ti": [[2.143, 3.309, 4.636], [4.754, 9.466, 8.617], [7.201, 9.554, 2.798], [9.698, 6.6, 8.386], [10.41, 6.837, 5.278], [4.565, 10.271, 1.006], [5.816, 2.042, 0.886], [5.353, 1.723, 7.655]], "Zr": [[9.268, 6.252, 1.901], [5.91, 6.793, 1.938], [1.998, 10.477, 10.267]]}}, "run_times": ["melt and quench on the learned potential PET-MAD-S 1.6 (with VASP's single points, to correct its pressure), 6 runs (96 to 103 atoms): 3,374 to 7,389 s each on 4 vCPUs (AMD EPYC, Intel Xeon).", "r²SCAN+rVV10 relaxation in VASP, 6 runs (96 to 103 atoms): 501 to 2,192 s each on 16 vCPUs (AMD EPYC, Intel Xeon).", "r²SCAN response to a field in VASP, 4 runs (103 atoms): 1,257 to 1,794 s each on 16 vCPUs (AMD EPYC, Intel Xeon).", "r²SCAN+rVV10 force constants in VASP, 4 runs (103 atoms): 470 to 630 s each on 16 vCPUs (AMD EPYC).", "r²SCAN+rVV10 elastic constants in VASP, 6 runs (96 to 103 atoms): 791 to 2,184 s each on 16 vCPUs (AMD EPYC, Intel Xeon).", "HSE06 levels in VASP, 4 runs (103 atoms): 173 to 358 s each on 16 vCPUs (AMD EPYC, Intel Xeon).", "r²SCAN optical spectrum in VASP, 4 runs (103 atoms): 513 to 672 s each on 16 vCPUs (AMD EPYC, Intel Xeon)."]}